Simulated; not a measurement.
{"conductor": "NiAl (CsCl type)", "grain_boundary": "asymmetric 90.0° tilt boundary about [110], (-1 1 0)/(0 0 -1)", "series": ["Asymmetric tilt boundaries about [110] in NiAl (CsCl type)", "The asymmetric 90.0° tilt boundary about [110], (-1 1 0)/(0 0 -1) in cubic conductors"], "method_of_the_energies": "Plane-wave PAW DFT in our DFT code, at 0 K, without vibrations or spin–orbit coupling. The periodic cell has 342 atoms, and two boundaries about 25 Å apart, which an inversion makes alike. r²SCAN relaxed its atoms (to 0.015 eV/Å, on a coarser mesh, and without the program's test for saddles) and its third vector. The energies are single points on a mesh of 24 k-points in the whole zone, in a single layer along the normal, with a Gaussian smearing of 0.15 eV extrapolated to none, and with the search for lower electronic states on. Those in PBEsol and RPBE are on r²SCAN's structures, scaled evenly to each method's own bulk volume. The plane waves fade out smoothly around 480 eV in r²SCAN, 450 eV in PBEsol and 450 eV in RPBE. The boundary's energy is the excess over the perfect crystal, strained as each grain is, on the same k-points in the plane, so that much of their error cancels.", "method_of_the_resistance": "Landauer transmission at zero bias between two semi-infinite perfect crystals, from plane-wave PAW DFT in our DFT code, in r²SCAN, PBEsol and LAK (the meta-GGA of Lebeda, Aschebrock and Kümmel), all on one structure. The junction's potential comes from a slab of 381 atoms, with about 15 Å or more of each crystal, k-points that span 38 Å or more, a Gaussian smearing of 0.1 eV and no search for lower electronic states. Each crystal's potential comes from a bulk run of its own. The plane waves fade out smoothly around 480 eV in r²SCAN, 360 eV in PBEsol and 570 eV in LAK. The conductance per area, G, is averaged over the electrons' energies at 300 K, with the atoms at rest, and is summed over 74 inequivalent k-points in r²SCAN, on a fixed mesh of 24×6. With G₁ and G₂ the perfect crystals' ballistic conductances, the specific resistance is 1/G − (1/G₁ + 1/G₂)/2, a formula that takes the arriving electrons' directions to be randomised. 1 fΩ m² is 10⁻¹⁵ Ω m². The junction is one boundary of the periodic cell, cut midway to the next on each side, and not relaxed again. The program's second, refined self-consistent run was left out.", "structure_found_by": "Learned potentials only proposed the structures. 4 independent searches, and one more from their best, made 14,008 trials on the learned NEP89 and PET-MAD-XS, many with annealing, that varied the grains' slide and the boundary's number of atoms, and exchanged unlike atoms, at the crystal's own composition. The learned PET-MAD ranked the best, and another learned potential annealed the lowest again. r²SCAN relaxed 15 candidates, and this is the lowest that ended soundly, as the relaxation's mesh ranked them. No larger repeat was tried, and the search kept the boundary to a layer about 10 Å thick.", "tests": "These tests began from our usual meshes, which have a single layer of k-points along the normal. We tested one randomly drawn high-angle boundary in each of nine conductors, in r²SCAN. Grains about 1.7 times as thick changed the energy by at most 3%. Outside MoSi2, they changed the resistance by 4% in Cu and by under 2% in the rest. In six, 18 Å of each crystal in place of 11, and a finer sum over k-points, each changed the resistance by under 1%. MoSi2's changed by 7% with a longer slab and by 2% with a finer sum. Searches twice as long, from other seeds, changed the energy by at most 1.9% for eight boundaries in elemental metals and eight in compounds, but two of their resistances by 5 and 9%. For one boundary each in CoAl, RhAl, IrAl, NiSi and NiSi2, 22 Å of each crystal in place of 15 changed the resistance by at most 0.4%, though a crystal's potential had strayed by up to 0.5 eV. On 15 ordered grain boundaries in 11 conductors, 25 Å of each crystal in the slab changed the resistance by at most 0.5%. As a second code, SIESTA with TBtrans repeated 21 of our smaller general boundaries and faults in PBEsol, on the same structures and by the same formula. Of those, 9 had guests, and all were drawn at random. Our DFT code's whole resistance differed from SIESTA's by a median 0.9%, and by at most 19%.", "lab_check": "We found no usable measurement of the resistance of a boundary or fault in such a compound. On elemental metals' clean boundaries this method missed its lab check, as in earlier studies, since real polycrystals resisted up to several times as much. These energies haven't been compared with measurements.", "geometry": {"chosen": "As one of a series of tilts about [110], with unlike planes on the two sides.", "lower grain": {"plane": "(-1 1 0)", "along_x": "[-1 -1 0]"}, "upper grain": {"plane": "(0 0 -1)", "along_x": "[-1 -1 0]"}, "disorientation_deg": 62.8, "that_smallest_equivalent_rotation's_axis_from_the_boundary's_normal_deg": 47, "within_Brandon's_limit_of": "Σ17, at 3.4° from it", "largest_strain_of_either_grain_in_the_plane_percent": 0.51, "r²SCAN_lattice_constants_A": [2.864, 2.864, 2.864]}, "energy_J_m2": {"r²SCAN": 1.27, "PBEsol": 1.18, "RPBE": 1.05}, "resistance": {"r²SCAN": {"specific_resistance_fOhm_m2": 0.764, "conductance_per_fOhm_m2": 0.5681, "perfect_crystal's_ballistic_conductance_per_fOhm_m2": {"lower grain": 1.02, "upper grain": 0.984}, "percent_of_channels_reflected": {"lower grain": 44.6, "upper grain": 42.3}, "percent_that_must_reflect_for_want_of_a_channel_at_the_same_wavevector_of_this_cell": {"lower grain": 18.0, "upper grain": 14.0}, "change_in_the_resistance_on_every_other_k_point_percent": 2.1}, "PBEsol": {"specific_resistance_fOhm_m2": 0.733, "conductance_per_fOhm_m2": 0.5803, "perfect_crystal's_ballistic_conductance_per_fOhm_m2": {"lower grain": 1.03, "upper grain": 0.992}, "percent_of_channels_reflected": {"lower grain": 43.6, "upper grain": 41.5}, "percent_that_must_reflect_for_want_of_a_channel_at_the_same_wavevector_of_this_cell": {"lower grain": 17.0, "upper grain": 14.0}, "change_in_the_resistance_on_every_other_k_point_percent": 1.2}, "LAK": {"specific_resistance_fOhm_m2": 0.804, "conductance_per_fOhm_m2": 0.554, "perfect_crystal's_ballistic_conductance_per_fOhm_m2": {"lower grain": 1.02, "upper grain": 0.978}, "percent_of_channels_reflected": {"lower grain": 45.8, "upper grain": 43.4}, "percent_that_must_reflect_for_want_of_a_channel_at_the_same_wavevector_of_this_cell": {"lower grain": 17.0, "upper grain": 14.0}, "change_in_the_resistance_on_every_other_k_point_percent": 2.8}}, "its_range_across_methods_as_percent_of_their_mean": 9.3, "resistivity_that_one_such_boundary_across_a_line_every_10_nm_would_add_uOhm_cm": {"r²SCAN": 7.64, "PBEsol": 7.33, "LAK": 8.04}, "resistance_over_that_of_a_wall_that_scatters_every_electron_at_random": {"r²SCAN": 0.77, "PBEsol": 0.74, "LAK": 0.8}, "copper_by_the_same_methods": {"of": "the same boundary", "specific_resistance_fOhm_m2": {"r²SCAN": 0.169, "PBEsol": 0.168, "LAK": 0.173}, "this_one's_over_that": {"r²SCAN": 4.5, "PBEsol": 4.4, "LAK": 4.6}}, "another_form_of_this_boundary": {"about": "In r²SCAN, the next form, as the relaxation's mesh ranked them.", "energy_J_m2": 1.27, "specific_resistance_fOhm_m2": 0.876}, "the_boundary": {"about": "In r²SCAN, against the perfect crystal with as many atoms. An atom is disturbed if its dozen or so nearest neighbours lie, as a root mean square, over 0.25 Å from their places on either side, where one of the wrong element counts as missing.", "repeat's_area_A2": 81.6, "excess_volume_A3_per_A2": 0.36, "disturbed_atoms_per_nm2": 46.6, "thickness_of_their_layer_A": 6.5, "change_in_pairs_within_2.67_A_per_nm2": {"Al–Al": 3.7, "Al–Ni": -25.7, "Ni–Ni": 18.4}, "shortest_distances_A": {"Al–Al": {"here": 2.58, "in_the_bulk": 2.86}, "Al–Ni": {"here": 2.25, "in_the_bulk": 2.48}, "Ni–Ni": {"here": 2.33, "in_the_bulk": 2.86}}, "roomiest_hole's_distance_to_its_atoms_A": {"here": 2.09, "in_the_bulk": 1.6}}, "structure": {"repeat_in_the_plane_A": [[4.05, 0.0, 0.0], [0.0, 20.1481, 0.0]], "lower_crystal": {"fills_the_heights_below_A": -1.01, "vectors_A": [[0.0, 2.8783, 0.0], [-4.05, 0.0, 0.0], [2.025, 0.0, 2.0203]], "atoms_A": [["Ni", 2.025, 7.196, 0.0], ["Al", 0.0, 8.635, 0.0]]}, "atoms_between_A": [["Al", 0.0, 5.762, -0.016], ["Ni", 2.025, 7.203, -0.014], ["Al", 0.0, 2.882, -0.013], ["Ni", 2.025, 4.321, -0.011], ["Al", 0.0, 8.636, -0.008], ["Ni", 2.025, 1.44, -0.005], ["Al", 0.0, 0.0, 0.0], ["Ni", 2.025, 10.074, 0.0], ["Ni", 2.025, 18.708, 0.005], ["Al", 0.0, 11.512, 0.008], ["Ni", 2.025, 15.827, 0.011], ["Al", 0.0, 17.267, 0.013], ["Ni", 2.025, 12.945, 0.014], ["Al", 0.0, 14.386, 0.016], ["Al", 2.026, 5.766, 1.995], ["Ni", 0.001, 4.317, 2.002], ["Al", 2.026, 2.875, 2.007], ["Ni", 0.001, 7.212, 2.009], ["Ni", 0.0, 1.432, 2.012], ["Al", 2.026, 8.648, 2.013], ["Ni", 0.001, 10.086, 2.018], ["Al", 2.026, -0.009, 2.023], ["Ni", 0.001, 18.7, 2.031], ["Al", 2.026, 17.257, 2.032], ["Al", 2.026, 11.519, 2.035], ["Al", 2.026, 14.389, 2.037], ["Ni", 0.001, 15.82, 2.04], ["Ni", 0.001, 12.952, 2.043], ["Al", 0.001, 5.77, 3.999], ["Ni", 2.026, 4.33, 4.005], ["Ni", 2.026, 7.208, 4.012], ["Al", 0.001, 2.878, 4.02], ["Ni", 2.027, 1.432, 4.028], ["Al", 0.001, 8.652, 4.032], ["Al", 0.001, -0.014, 4.045], ["Ni", 2.026, 18.682, 4.047], ["Ni", 2.026, 10.087, 4.047], ["Al", 0.001, 17.246, 4.057], ["Ni", 2.026, 12.962, 4.065], ["Al", 0.001, 11.521, 4.067], ["Al", 0.001, 14.392, 4.073], ["Ni", 2.026, 15.817, 4.073], ["Ni", 0.001, 4.366, 6.006], ["Al", 2.027, 2.903, 6.015], ["Ni", 0.001, 7.185, 6.017], ["Al", 2.026, 5.78, 6.029], ["Al", 2.027, 20.123, 6.043], ["Al", 2.026, 8.626, 6.045], ["Ni", 0.002, 1.447, 6.045], ["Ni", 0.001, 18.651, 6.058], ["Ni", 0.001, 10.066, 6.081], ["Al", 2.026, 11.525, 6.083], ["Ni", 0.001, 12.984, 6.095], ["Al", 2.027, 17.243, 6.108], ["Ni", 0.001, 15.819, 6.12], ["Al", 2.026, 14.393, 6.126], ["Al", 0.002, 2.938, 7.985], ["Al", 0.002, 20.117, 8.001], ["Ni", 2.026, 1.464, 8.014], ["Ni", 2.027, 4.376, 8.041], ["Al", 0.003, 8.589, 8.045], ["Al", 0.002, 11.513, 8.065], ["Al", 0.002, 5.785, 8.07], ["Ni", 2.028, 10.029, 8.074], ["Ni", 2.028, 7.185, 8.095], ["Ni", 2.028, 18.681, 8.112], ["Ni", 2.027, 12.958, 8.154], ["Al", 0.002, 17.264, 8.168], ["Al", 0.002, 14.382, 8.19], ["Ni", 2.027, 15.825, 8.195], ["Ni", 0.001, 1.46, 9.873], ["Ni", 0.003, 10.013, 9.98], ["Al", 2.027, 2.884, 10.004], ["Al", 2.026, 0.125, 10.037], ["Ni", 0.003, 4.328, 10.042], ["Al", 2.028, 11.384, 10.09], ["Al", 2.028, 8.654, 10.137], ["Al", 2.028, 5.766, 10.143], ["Ni", 0.003, 7.232, 10.148], ["Ni", 0.002, 18.866, 10.149], ["Ni", 0.004, 12.793, 10.181], ["Al", 2.027, 17.348, 10.193], ["Al", 2.028, 14.317, 10.225], ["Ni", 0.003, 15.842, 10.245], ["Al", 0.002, 2.757, 11.862], ["Ni", 2.027, 19.076, 12.011], ["Ni", 2.028, 4.159, 12.012], ["Ni", 2.028, 12.574, 12.065], ["Ni", 2.028, 7.319, 12.071], ["Ni", 2.028, 15.861, 12.088], ["Al", 0.003, 5.765, 12.172], ["Al", 0.003, 8.632, 12.177], ["Al", 0.004, 17.504, 12.185], ["Al", 0.003, 11.287, 12.189], ["Al", 0.002, 0.198, 12.19], ["Al", 0.002, 14.181, 12.201], ["Ni", 2.029, 9.911, 13.097], ["Ni", 2.025, 1.732, 13.199], ["Ni", 0.005, 3.946, 13.769], ["Ni", 2.027, 14.147, 13.797], ["Ni", 2.031, 17.592, 13.805], ["Ni", 2.032, 5.677, 13.808], ["Ni", 0.004, 15.863, 13.863], ["Al", 2.03, 7.905, 14.623], ["Al", 2.028, 11.88, 14.625], ["Al", 2.03, 19.858, 14.632], ["Al", 0.005, 9.89, 14.724], ["Al", 0.003, 1.689, 14.767], ["Al", 2.03, 3.639, 14.928], ["Al", 0.006, 5.949, 15.004], ["Al", 0.003, 13.794, 15.034], ["Al", 0.005, 17.939, 15.037], ["Al", 2.029, 15.867, 15.255], ["Ni", 2.03, 9.869, 16.163], ["Ni", 2.029, 1.646, 16.261], ["Ni", 0.004, 7.937, 16.297], ["Ni", 0.006, 11.789, 16.322], ["Ni", 0.005, 3.761, 16.348], ["Ni", 0.004, 19.932, 16.352], ["Ni", 2.031, 5.858, 16.367], ["Ni", 2.028, 13.756, 16.44], ["Ni", 2.031, 17.982, 16.442], ["Ni", 0.004, 15.868, 16.549], ["Al", 2.03, 7.88, 17.716], ["Al", 2.03, 3.772, 17.742], ["Al", 0.005, 9.844, 17.752], ["Al", 0.004, 1.774, 17.755], ["Al", 0.005, 5.836, 17.761], ["Al", 2.03, 11.776, 17.776], ["Al", 2.029, 19.937, 17.815], ["Al", 0.004, 13.806, 17.848], ["Al", 0.005, 17.925, 17.858], ["Al", 2.029, 15.867, 17.91], ["Ni", 2.03, 5.828, 19.145], ["Ni", 0.005, 3.792, 19.158], ["Ni", 0.005, 7.847, 19.174], ["Ni", 2.03, 1.79, 19.224], ["Ni", 0.005, 11.8, 19.233], ["Ni", 2.03, 9.819, 19.243], ["Ni", 0.004, 19.946, 19.245], ["Ni", 2.03, 13.809, 19.244], ["Ni", 2.029, 17.922, 19.255], ["Ni", 0.005, 15.867, 19.268], ["Al", 0.005, 5.812, 20.624], ["Al", 2.03, 3.814, 20.631], ["Al", 2.03, 7.807, 20.646], ["Al", 0.005, 1.806, 20.661], ["Al", 0.005, 9.813, 20.678], ["Al", 2.03, 19.932, 20.683], ["Al", 2.03, 11.822, 20.686], ["Al", 0.005, 13.837, 20.688], ["Al", 0.005, 17.906, 20.689], ["Al", 2.03, 15.869, 20.695], ["Ni", 0.005, 3.81, 22.088], ["Ni", 2.03, 5.805, 22.091], ["Ni", 0.005, 7.803, 22.099], ["Ni", 0.005, 15.875, 22.11], ["Ni", 2.03, 1.801, 22.111], ["Ni", 0.005, 19.93, 22.113], ["Ni", 2.03, 17.905, 22.117], ["Ni", 2.03, 13.849, 22.123], ["Ni", 0.005, 11.828, 22.126], ["Ni", 2.03, 9.812, 22.129], ["Al", 2.03, 3.803, 23.534], ["Al", 0.005, 5.801, 23.536], ["Al", 0.005, 1.794, 23.537], ["Al", 2.03, 19.923, 23.542], ["Al", 0.005, 17.903, 23.543], ["Al", 2.03, 7.8, 23.544], ["Al", 2.03, 15.882, 23.546], ["Al", 0.005, 13.859, 23.549], ["Al", 0.005, 9.815, 23.553], ["Al", 2.03, 11.837, 23.553], ["Ni", 2.03, 1.787, 24.968], ["Ni", 0.005, 19.926, 24.974], ["Ni", 0.005, 15.886, 24.976], ["Ni", 2.03, 17.908, 24.981], ["Ni", 2.03, 9.82, 24.981], ["Ni", 2.03, 13.864, 24.981], ["Ni", 0.005, 3.79, 24.981], ["Ni", 0.005, 11.842, 24.986], ["Ni", 0.005, 7.802, 24.988], ["Ni", 2.031, 5.793, 24.994]], "upper_crystal": {"fills_the_heights_above_A": 25.699, "vectors_A": [[-2.025, -2.0148, 0.0], [2.025, -2.0148, 0.0], [0.0, 0.0, 2.873]], "atoms_A": [["Ni", 2.03, 17.894, 24.981], ["Al", 0.005, 17.894, 23.544]]}}, "notes_on_the_results": {"doubts": ["In r²SCAN another form, within 0.01 J/m² of this one, resists 15% more."]}, "run_times": ["r²SCAN relaxation of the bulk, in our DFT code (2 atoms): 6 s on 16 vCPUs (AMD EPYC).", "r²SCAN relaxation of the two strained crystals, in our DFT code (2 atoms): 13 s on one H100.", "search for the boundary's low forms, on the learned potentials NEP89, PET-MAD-XS and PET-MAD, 5 runs: 9,911 to 10,038 s each on 32 vCPUs (AMD EPYC).", "anneals by molecular dynamics, and relaxations with a learned potential, and not DFT, 3 runs (332 to 344 atoms): 696 to 721 s each on one shared H100.", "r²SCAN relaxation of a form of the boundary, in our DFT code, 15 runs (330 to 350 atoms): 256 to 1,475 s each on 16 vCPUs (AMD EPYC, AMD EPYC 9755, AMD EPYC 9R45, Intel Xeon, Intel Xeon 6975P-C).", "r²SCAN single points of the grains' perfect crystals, in our DFT code, 2 runs (2 atoms): 6 to 22 s each on 16 vCPUs (AMD EPYC).", "r²SCAN single point of the bicrystal, in our DFT code, 2 runs (332 to 342 atoms): 98 to 127 s each on one H100.", "PBEsol relaxation of the bulk, in our DFT code (2 atoms): 6 s on 16 vCPUs (AMD EPYC).", "PBEsol single point of the bicrystal, in our DFT code (342 atoms): 72 s on one H100.", "PBEsol single points of the grains' perfect crystals, in our DFT code (2 atoms): 12 s on 16 vCPUs (AMD EPYC 9R45).", "RPBE relaxation of the bulk, in our DFT code (2 atoms): 6 s on 16 vCPUs (AMD EPYC).", "RPBE single point of the bicrystal, in our DFT code (342 atoms): 53 s on one H100.", "RPBE single points of the grains' perfect crystals, in our DFT code (2 atoms): 19 s on 16 vCPUs (AMD EPYC).", "r²SCAN transmission in our DFT code, 2 runs (369 to 381 atoms): 220 to 232 s each on one H100.", "PBEsol transmission in our DFT code (381 atoms): 157 s on one H100.", "LAK transmission in our DFT code (381 atoms): 297 s on one H100."]}